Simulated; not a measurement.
{"formula": "Ti5Ge3", "space_group": "P6_3/mcm", "property": "dilute substitutional solute", "of": {"solute": "Sc"}, "method": {"name": "r²SCAN supercell, relaxed in a fixed cell and corrected for its strain", "program": "dft", "known_error": "In pure non-magnetic metals, plain r²SCAN missed 22 measured heats of solution by 0.13 eV on average and up to 0.5, 32 changes of volume by 0.6 Å³ and up to 3.8, with transition metals' the worst, and 18 bindings with a vacancy by 0.07 eV and up to 0.2, and all three heats at saturation were 0.3 to 0.7 eV too high; no compound was checked."}, "notes": ["One atom of Sc took the place of one of Ti or Ge in a supercell of 96 atoms that repeats every 10.4 Å, and the atoms were relaxed in the fixed cell. Each of three unlike sites was calculated.", "An element's sites are numbered in the order in which the structure lists them."], "values": {"replaces": "Ti", "site": ["Ti", "6g", 0.251, 0, 0.25], "heat_of_solution_from_its_element_eV": -1.03, "chemical_potential_of_the_replaced_atom_for_that_heat_from_its_element_eV": -0.82, "heat_of_solution_at_saturation_eV": 0.06, "change_of_volume_Å3_per_solute_atom": 4.9}, "structure": {"cell": {"a": 7.55, "c": 5.194}, "sites": [["Ti", "4d", "1/3", "2/3", 0], ["Ti", "6g", 0.251, 0, 0.25], ["Ge", "6g", 0.6109, 0, 0.25]], "relaxed_in": "r²SCAN", "starting_structure": "a measured one from the Crystallography Open Database"}, "ground_state": {"method": "r²SCAN", "program": "dft", "energy_above_hull_meV_per_atom": 0, "magnetic_order": "none"}, "notes_on_the_results": {"notes": ["Its heat of solution on Ti2 is −1.03 eV, counted from hcp Sc (space group P6_3/mmc, ferromagnetic in r²SCAN, unlike the real metal; the moments lower that metal by about 40 meV per Sc atom), so dissolving it gives off heat. That is for the growth of the host that favours the solute most, with a chemical potential, counted from the element at 0 K, of −0.82 eV for Ti, in equilibrium with solid Ti₅Ge₄ from the Materials Project. The heat would be −0.31 eV on Ti1 and 1.83 eV on Ge, in the growth that favours each. So those differences needn't be site preferences. The Sc prefers the site of Ti2 to that of Ge by 4.17 eV where the host is grown poorest in Ti, and the site of Ti2 to that of Ge by 2.08 eV where it is poorest in Ge. At saturation the heat on Ti2 is 0.06 eV, with chemical potentials, counted from the elements at 0 K, of −0.75 eV for Sc and −0.48 eV for Ti, in equilibrium with solid Sc₅Ge₃ from the Materials Project. The higher the heat at saturation, the less dissolves.", "With the Sc on Ti2, relaxing moves the nearest atoms: 5 Ge by 0.03 Å outwards on average. The Sc ends 0.10 Å off the site, and as nearest neighbours has 5 Ge at 2.62 to 2.86 Å. By the cell's stress and the host's bulk modulus, each atom of Sc would swell the crystal by 4.9 Å³, or 31% of a mean atom's volume. The Sc has next to no moment.", "On Ti1 the Sc would change the volume by +5.4 Å³, and has 8 Ti at 2.66 to 3.18 Å and 6 Ge at 2.71 Å. On Ge it would change the volume by +8.2 Å³, and has 9 Ti at 2.70 to 2.97 Å and 2 Ge at 2.87 Å.", "No site between the atoms was calculated. Each cell was relaxed again after the Sc had been pushed 0.3 Å off its place, so that no symmetry could hold it. That gained no more than 0.02 eV. A lower form may still have been missed. Zero-point motion and the entropy of vibrations are left out."]}, "run_times": {"this_property": ["Choice of a supercell: 2 s on 16 vCPUs (AMD EPYC).", "r²SCAN single point (16 atoms, 900 k-points): 51 s on 4 vCPUs (Intel Xeon).", "r²SCAN single point, 7 runs: from 14 s (16 atoms, 900 k-points) to 11 min (96 atoms, 12 k-points, spin-polarised) on 16 vCPUs (AMD EPYC), summing to 43 min.", "r²SCAN relaxation in a fixed cell, 9 runs (96 atoms, 12 k-points): from 74 s (4 steps) to 8.6 min (spin-polarised, 6 steps) on 16 vCPUs (AMD EPYC), summing to 26 min.", "r²SCAN single point (96 atoms, 150 k-points, spin-polarised): 16 min on 16 vCPUs (AMD EPYC).", "r²SCAN relaxation in a fixed cell (96 atoms, 12 k-points, spin-polarised, 6 steps): 12 min on 16 vCPUs (AMD EPYC).", "Together these used 26 vCPU-hours.", "Its runs, timed or not, include those on the perfect crystal, but not any shared ones behind its elements' energies and its competing phases."]}}